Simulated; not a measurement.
{"formula": "Ca2(C2O4)Cl2·2H2O", "space_group": "C2/m", "property": "band gap under pressure", "method": {"name": "r²SCAN, from cells of slightly less and more volume with the shape and atoms relaxed, at 0 K", "program": "dft", "known_error": "In our tests of r²SCAN on nine mostly stiff crystals without moments, the gap's dE/d ln V was on average 1.0 eV from the measured one and its dE/dP 7 meV per GPa, though a soft crystal's error per GPa can be many times that."}, "notes": ["The remaining notes are on the crystal's structure and ground state.", "The gap in r²SCAN is typically 20 to 30% too narrow, by our tests."], "caution": "Some of these results are doubtful; see the notes after them.", "values": {"gap_slope_with_pressure_meV_per_GPa": 17.7, "gap_slope_with_log_volume_eV": -0.77, "least_direct_gap_slope_with_log_volume_eV": -0.69, "hydrostatic_bulk_modulus_GPa": 43.7}, "structure": {"cell": {"a": 9.779, "b": 7.346, "c": 6.931, "beta": 130.84}, "sites": [["Ca", "4i", 0.1364, 0, 0.8866], ["H", "8j", 0.0903, 0.2722, 0.5282], ["C", "4g", 0, 0.3942, 0], ["O", "4h", 0, 0.1895, 0.5], ["O", "8j", 0.1108, 0.3178, 0.9916], ["Cl", "4i", 0.2362, 0, 0.3784]], "relaxed_in": "r²SCAN", "starting_structure": "a measured one from the Crystallography Open Database"}, "ground_state": {"method": "r²SCAN", "program": "dft", "energy_above_hull_meV_per_atom": 2, "band_gap_eV": 4.07, "magnetic_order": "none"}, "notes_on_the_results": {"notes": ["With 2% less and more volume (steps of 0.02 in ln V), and the shape and atoms relaxed, the pressure changes by +0.93 and −0.82 GPa, which is a bulk modulus of 43.7 GPa. Each 1% of volume changes a by 0.12%, b by 0.27% and c by 0.45%, and the angles too.", "The r²SCAN gap changes by +16 meV when squeezed and by −15 meV when stretched, so dE/d ln V is −0.77 eV and dE/dP is 17.7 meV per GPa.", "The least direct gap changes by +14 meV when squeezed and by −13 meV when stretched, so its dE/d ln V is −0.69 eV and its dE/dP is 15.7 meV per GPa.", "A slope of under 1 eV in the volume is within the method's error, so even its sign is unsure."]}, "run_times": {"this_property": ["r²SCAN relaxation in a fixed cell, 7 runs (16 atoms, 200 k-points): from 11 s (2 steps) to 18 s (5 steps) on 16 vCPUs (AMD EPYC), summing to 99 s.", "r²SCAN single point with band energies, 2 runs (16 atoms): 8 s (60 k-points, bands at 71 k-points) and 9 s (45 k-points, bands at 62 k-points) on 16 vCPUs (AMD EPYC).", "r²SCAN single point with band energies (16 atoms, 45 k-points, bands at 62 k-points): 22 s on 4 vCPUs (AMD EPYC).", "Together these used 32 vCPU-minutes."]}}